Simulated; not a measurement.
{"material": "amorphous Al₆₇Si₂₁Y₁₂ oxide", "family": "amorphous high-κ oxides", "design": {"base": "Al", "second": "Y", "second_percent": 12, "third": "Si", "third_percent": 21, "fourth": null, "fourth_percent": 0, "nitrogen": 0}, "nominal_atomic_percent": {"Al": 25.72, "O": 61.61, "Si": 8.06, "Y": 4.61}, "method": "One cell of this glass, which learned potentials quenched from the melt and DFT then relaxed. One cell's values scatter about the glass's. Springs kept the hot anions from pairing. So fast a quench leaves more disorder than a real glass has, and the composition may really crystallise or unmix. VASP then calculated the cells in r²SCAN+rVV10 at one k-point, without spin. A cell counts as relaxed if no force is over 0.15 eV/Å. A learned potential proposes how the ions follow a strain or a field, and directions in which it slides are pinned. That can leave one cell's modulus a fifth too high. The moduli are Voigt's averages, an upper bound. Neighbours are counted within 1.32 times the cation's usual distance to its three nearest anions, and their means are over the cations. The mean bond length averages each kind of bond's median. The formation energy is from the elements' crystals and molecules, whose runs had their own cutoff and k-meshes, with no correction. The electrons' responses are plain r²SCAN's. The spectrum is of independent electrons on a finer mesh, with the empty bands raised by HSE06's shift. Tauc's line is fitted where α is 30,000 to 200,000 per cm, and no gap is given where it ends well below the cells' lowest transitions. The index is at 633 nm, from ε∞ in a finite field, with that spectrum's dispersion.", "check_against_measurements": {"summary": "Against measurements on dense films and bulk glasses of oxides and oxynitrides, this method's mean error, and its root-mean-square error in a change, were: density 1% low and 5% (45 cases); Young's modulus 18% low and 21% (29 cases); index 1% high and 3% (34 cases); dielectric constant κ 3% low and 37% (76 cases); Tauc gap 13% low and 23% (31 cases, and 1 with no value). Over amorphous materials of all sorts, they were 1% high and 2% for 50 bond lengths, and 1% high and 13% for 53 coordination numbers. No formation energy or thermal conductivity was compared.", "properties": {"density": {"bar": "met", "least_change_taken_as_resolved": "12%"}, "Young's modulus": {"bar": "missed, with an error in a change of 21% (23% among films), against a bar of 11% and 64% for predicting no change", "least_change_taken_as_resolved": "26%"}, "refractive index": {"bar": "missed, with an error in a change of 4.1% among films, against a bar of 3.5% and 19% for predicting no change", "least_change_taken_as_resolved": "7%"}, "dielectric constant κ": {"bar": "missed, with an error in a change of 37% (45% among films), against a bar of 15% and 90% for predicting no change", "least_change_taken_as_resolved": "57%"}, "Tauc gap": {"bar": "missed, with an error in a change of 23%, against a bar of 9% and 39% for predicting no change", "least_change_taken_as_resolved": "26%"}, "mean bond length": {"bar": "missed, with an error in a change of 2.7% among films, against a bar of 2% and 22% for predicting no change", "least_change_taken_as_resolved": "4%"}, "mean coordination number": {"bar": "missed, with an error in a change of 13% (15% among films), against a bar of 10% and 69% for predicting no change", "least_change_taken_as_resolved": "17%"}}}, "atoms_in_the_cell": {"Al": 25, "O": 61, "Si": 8, "Y": 5}, "density_g_per_cm3": 3.124, "youngs_modulus_gpa": 115.455, "mean_coordination": 4.605, "mean_bond_length_angstrom": 1.858, "formation_energy_ev_per_atom": -3.253, "static_dielectric_constant": 7.838, "refractive_index": 1.645, "tauc_gap_ev": 6.057, "bulk_modulus_gpa": 76.97, "shear_modulus_gpa": 46.182, "electronic_dielectric_constant": 2.666, "hse06_gap_between_levels_at_gamma_ev": 5.591, "failures": [], "structure_from_the_learned_potential": {"cubic_cell_side_angstrom": 10.727, "positions_angstrom": {"Al": [[9.083, 3.522, 4.487], [1.812, 6.992, 9.532], [7.878, 2.38, 0.103], [10.645, 2.38, 9.742], [2.013, 10.41, 2.515], [0.574, 6.652, 6.815], [0.01, 6.92, 1.161], [8.05, 5.627, 0.307], [10.004, 4.128, 1.493], [0.965, 9.577, 10.249], [8.729, 10.664, 9.166], [3.961, 3.171, 4.124], [3.991, 9.212, 8.832], [7.372, 10.109, 6.524], [4.108, 3.448, 7.424], [6.925, 1.735, 3.243], [9.687, 1.004, 6.359], [0.758, 2.334, 3.993], [8.369, 6.456, 5.83], [6.914, 2.01, 7.828], [4.454, 0.886, 6.597], [4.869, 1.666, 9.862], [7.653, 9.307, 3.926], [8.913, 6.662, 3.275], [4.774, 9.059, 5.693]], "O": [[9.241, 1.38, 10.267], [8.723, 10.527, 5.433], [8.758, 7.855, 4.8], [8.888, 5.288, 4.61], [2.177, 9.855, 8.873], [3.722, 5.661, 1.124], [5.68, 8.344, 9.415], [8.673, 3.932, 0.142], [4.333, 10.662, 4.926], [0.678, 7.504, 8.335], [9.015, 10.007, 2.97], [0.32, 10.612, 6.72], [7.181, 5.676, 9.27], [1.102, 10.466, 1.021], [4.937, 7.213, 2.869], [10.316, 2.427, 5.421], [8.075, 9.411, 7.946], [3.392, 7.586, 9.204], [6.475, 6.397, 0.843], [5.038, 4.86, 8.053], [3.928, 2.646, 0.147], [1.179, 7.887, 0.188], [4.866, 1.982, 8.102], [7.669, 2.595, 4.481], [4.783, 10.571, 9.991], [4.552, 9.744, 7.276], [7.459, 10.255, 10.367], [2.311, 2.963, 3.515], [6.337, 0.805, 6.628], [3.705, 10.705, 2.359], [0.039, 3.804, 8.768], [2.6, 3.259, 8.18], [1.484, 5.218, 6.965], [5.103, 1.975, 3.339], [7.452, 7.797, 2.837], [0.765, 0.645, 3.445], [10.34, 7.547, 2.737], [6.417, 10.673, 3.312], [6.628, 2.083, 9.691], [5.768, 8.955, 1.185], [8.629, 1.236, 7.791], [7.276, 3.645, 7.39], [7.771, 1.845, 1.74], [3.652, 7.853, 5.296], [2.708, 0.835, 6.889], [1.023, 7.524, 5.372], [2.071, 5.26, 9.622], [4.493, 4.663, 3.463], [4.246, 2.778, 5.803], [2.522, 6.423, 3.397], [0.603, 5.273, 1.297], [10.14, 3.152, 3.049], [0.815, 1.172, 8.916], [10.055, 9.604, 9.675], [1.905, 9.013, 3.579], [0.366, 2.743, 0.703], [6.9, 6.194, 6.683], [8.735, 5.396, 2.036], [6.505, 9.027, 5.377], [9.33, 6.829, 0.007], [9.584, 6.466, 7.026]], "Si": [[4.81, 0.345, 3.429], [6.17, 7.575, 1.91], [6.691, 5.064, 7.808], [3.928, 5.95, 2.718], [2.343, 7.672, 4.406], [1.476, 4.361, 8.326], [6.049, 9.55, 10.43], [1.535, 0.296, 7.784]], "Y": [[2.37, 3.847, 0.909], [9.868, 0.751, 1.728], [10.506, 9.265, 4.451], [9.178, 7.711, 8.784], [4.9, 6.212, 9.932]]}}, "structure_relaxed_by_dft": {"cubic_cell_side_angstrom": 10.724, "positions_angstrom": {"Al": [[9.096, 3.535, 4.497], [1.81, 6.983, 9.53], [7.875, 2.378, 0.104], [10.638, 2.382, 9.733], [2.021, 10.403, 2.513], [0.555, 6.662, 6.817], [0.015, 6.918, 1.163], [8.044, 5.628, 0.313], [9.997, 4.125, 1.499], [0.971, 9.563, 10.239], [8.725, 10.663, 9.158], [3.972, 3.168, 4.12], [3.993, 9.206, 8.833], [7.364, 10.106, 6.521], [4.11, 3.444, 7.419], [6.941, 1.731, 3.246], [9.684, 1.004, 6.354], [0.762, 2.331, 3.982], [8.349, 6.466, 5.829], [6.911, 2.01, 7.824], [4.454, 0.879, 6.594], [4.864, 1.671, 9.853], [7.656, 9.305, 3.928], [8.911, 6.665, 3.279], [4.773, 9.047, 5.697]], "O": [[9.233, 1.385, 10.247], [8.713, 10.527, 5.43], [8.752, 7.86, 4.798], [8.879, 5.298, 4.614], [2.181, 9.854, 8.871], [3.712, 5.661, 1.131], [5.674, 8.341, 9.417], [8.663, 3.931, 0.151], [4.338, 10.651, 4.922], [0.671, 7.505, 8.343], [9.014, 10.005, 2.965], [0.31, 10.595, 6.713], [7.183, 5.675, 9.272], [1.118, 10.451, 1.013], [4.928, 7.222, 2.87], [10.323, 2.42, 5.418], [8.07, 9.411, 7.943], [3.39, 7.583, 9.21], [6.468, 6.387, 0.847], [5.037, 4.847, 8.062], [3.935, 2.677, 0.133], [1.187, 7.879, 0.191], [4.861, 1.976, 8.095], [7.691, 2.589, 4.483], [4.777, 10.573, 9.988], [4.551, 9.743, 7.276], [7.458, 10.26, 10.365], [2.324, 2.949, 3.5], [6.335, 0.806, 6.626], [3.715, 10.702, 2.351], [0.034, 3.808, 8.766], [2.59, 3.252, 8.149], [1.468, 5.228, 6.956], [5.117, 1.975, 3.342], [7.453, 7.796, 2.837], [0.766, 0.644, 3.425], [10.342, 7.543, 2.738], [6.426, 10.666, 3.31], [6.623, 2.085, 9.685], [5.768, 8.957, 1.189], [8.623, 1.231, 7.785], [7.279, 3.645, 7.386], [7.781, 1.835, 1.739], [3.646, 7.84, 5.306], [2.705, 0.824, 6.868], [1.01, 7.529, 5.374], [2.078, 5.254, 9.611], [4.504, 4.666, 3.47], [4.255, 2.773, 5.799], [2.514, 6.409, 3.409], [0.603, 5.269, 1.287], [10.159, 3.188, 3.064], [0.811, 1.177, 8.902], [10.048, 9.607, 9.691], [1.916, 9.008, 3.575], [0.357, 2.735, 0.703], [6.879, 6.2, 6.682], [8.73, 5.398, 2.038], [6.503, 9.024, 5.373], [9.327, 6.831, 0.014], [9.561, 6.481, 7.028]], "Si": [[4.818, 0.343, 3.426], [6.168, 7.574, 1.912], [6.688, 5.065, 7.81], [3.926, 5.952, 2.726], [2.334, 7.666, 4.413], [1.474, 4.361, 8.315], [6.046, 9.551, 10.427], [1.533, 0.292, 7.773]], "Y": [[2.36, 3.838, 0.934], [9.87, 0.706, 1.685], [10.507, 9.277, 4.445], [9.153, 7.708, 8.793], [4.883, 6.191, 9.937]]}}, "run_times": ["melt and quench on the learned potential PET-MAD-S 1.6 (with VASP's single points, to correct its pressure), 6 runs (99 atoms): 5,146 to 5,903 s each on 4 vCPUs (AMD EPYC).", "r²SCAN+rVV10 relaxation in VASP, 6 runs (99 atoms): 184 to 387 s each on 16 vCPUs (AMD EPYC, Intel Xeon).", "r²SCAN response to a field in VASP, 4 runs (99 atoms): 647 to 1,257 s each on 16 vCPUs (AMD EPYC, Intel Xeon).", "r²SCAN+rVV10 force constants in VASP, 4 runs (99 atoms): 446 to 618 s each on 16 vCPUs (AMD EPYC, Intel Xeon).", "r²SCAN+rVV10 elastic constants in VASP, 6 runs (99 atoms): 542 to 1,363 s each on 16 vCPUs (AMD EPYC, Intel Xeon).", "HSE06 levels in VASP, 4 runs (99 atoms): 88 to 236 s each on 16 vCPUs (AMD EPYC, Intel Xeon).", "r²SCAN optical spectrum in VASP, 4 runs (99 atoms): 543 to 859 s each on 16 vCPUs (AMD EPYC)."]}